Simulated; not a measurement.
{"formula": "Zn3Mn9O16", "space_group": "P-4m2", "property": "piezoelectric response", "method": {"name": "r²SCAN+U (U = 1.7 eV on Mn), from the Berry phases and stresses of strained cells, the Born charges and the vibrations at Γ, at 0 K, with those charges from Berry phases, and with the electronic permittivity in HSE06, in its magnetic order and averaged over that order's domains", "program": "dft", "known_error": "In our tests of r²SCAN on three crystals like wurtzite, d₃₃ was 2 to 20% from the measured one, and a soft crystal's coefficients, or those whose electrons' and atoms' parts largely cancel, can be much further off; none of those tests was on a magnet."}, "notes": ["Perturbation theory here doesn't take r²SCAN with spin, so the electronic permittivity, on which k² and g rest in part, is HSE06's. In our tests HSE06's electronic permittivity was 5% below the measured one in MnO, and 7 to 25% below PBEsol+U's in four oxides.", "The coefficients are the independent ones of one structural domain, in Voigt's notation, with x along a and y in the plane of a and b. e is for a held strain, and d for a free crystal. Both change sign in the inverted crystal.", "The remaining notes are on the crystal's structure and ground state.", "In our tests on oxides, the gap in r²SCAN with a U missed measured ones by 0.5 eV on average, and was about as often too wide as too narrow.", "r²SCAN+U can choose the wrong magnetic order, or give one to a crystal that really has none."], "caution": "Some of these results are doubtful; see the notes after them.", "values": {"largest_longitudinal_e_C_per_m2": 0.09, "largest_longitudinal_d_pC_per_N": 0.6, "largest_shear_d_pC_per_N": 1.3, "size_of_hydrostatic_d_pC_per_N": 0.0, "largest_longitudinal_g_mV_m_per_N": 6.4, "largest_thickness_coupling_k2_percent": 0.0, "largest_shear_thickness_coupling_k2_percent": 0.1, "largest_clamped_film_e31f_C_per_m2": 0.09, "largest_harvesting_figure_GPa": 0.08, "e_C_per_m2": {"e15": 0.08, "e31": 0.05}, "d_pC_per_N": {"d15": 1.3, "d31": 0.3}, "elastic_constants_GPa": {"C11": 297, "C12": 89.8, "C13": 112, "C33": 185, "C44": 62.9, "C66": 34.2}}, "structure": {"cell": {"a": 5.735, "c": 9.323}, "sites": [["Zn", "1a", 0, 0, 0], ["Zn", "2g", 0, 0.5, 0.2489], ["Mn", "1c", 0.5, 0.5, 0.5], ["Mn", "4j", 0.2489, 0, 0.3721], ["Mn", "4k", 0.2496, 0.5, 0.8763], ["O", "4j", 0.2271, 0, 0.6207], ["O", "4j", 0.2738, 0, 0.1278], ["O", "4k", 0.2222, 0.5, 0.635], ["O", "4k", 0.2742, 0.5, 0.1204]], "relaxed_in": "r²SCAN+U (U = 1.7 eV on Mn)", "starting_structure": "a calculated one from the Materials Project"}, "ground_state": {"method": "r²SCAN+U", "program": "dft", "energy_above_hull_meV_per_atom": 0, "magnetic_order": "ferrimagnetic", "kind_of_order_is_decided_in_this_method": false}, "notes_on_the_results": {"notes": ["The longitudinal e is largest in size along (x, y, z) = (0.82, 0.00, 0.58), at +0.09 C/m². Of that, 0.00 comes from the electrons with the atoms held, and +0.09 from the atoms' shifts, to which the vibration at 500 cm⁻¹ (68% O and 32% Mn, by kinetic energy) gives +0.05.", "A plate's most nearly longitudinal thickness vibration has a coupling k² of under 0.1%, however the plate is cut. A shear thickness vibration's k² is up to 0.1%, with the normal along a. Its motion is along (x, y, z) = (0.00, 0.00, 1.00), with an e of 0.08 C/m² in size and a stiffness at zero field of 62.9 GPa. The static permittivity along that normal is 10.7.", "In a film that its substrate holds in the plane, the transverse coefficient e₃₁,f, which is the charge on its faces for a stretch in the plane, is up to 0.09 C/m² in size, with the film's normal along (x, y, z) = (0.81, 0.00, 0.59). With that normal, e₃₁,f is −0.09 C/m² for a stretch along (x, y, z) = (−0.59, 0.00, 0.81), against −0.07 for one across that. Of the −0.09, 0.00 comes from the electrons with the atoms held, and −0.09 from the atoms' shifts, to which the vibration at 500 cm⁻¹ (68% O and 32% Mn, by kinetic energy) gives −0.06. The harvesting figure e₃₁,f²/ε is up to 0.08 GPa, with the normal along (x, y, z) = (0.81, 0.00, 0.58), where the film's relative permittivity is 10.8.", "In size, the largest longitudinal d is 0.6 pC/N, along (x, y, z) = (0.82, 0.00, 0.58). The largest voltage coefficient g of a plate with electrodes on its faces, which is d over the free crystal's permittivity, both along its normal, is 6.4 mV m/N, along (x, y, z) = (0.82, 0.00, 0.57). The largest shear coefficient of any cut is 1.3 pC/N in size, with the field along a, and the shear in a plane that contains the field. The crystal isn't polar, so an equal pressure on all sides gives no polarisation.", "No total e here reaches 0.1 C/m², and two programs' values can differ by 0.02 C/m², so e and the figures that follow from it are rough.", "For comparison, the crystal was relaxed again and calculated wholly in PBEsol, with a U of 3.9 eV on Mn. Its volume there is the same. Its gap on the k-mesh is then 1.21 eV. That gives a largest longitudinal e of 0.11 C/m² and d of 0.7 pC/N. That relaxation, and any run in PBEsol with phonons or Berry phases, count in this record's times, but not in its values.", "The remaining notes are on the crystal's structure and ground state.", "The magnetic order is undecided, since most of the net moment is that of Mn spins, alone or in chains or layers, on which the other spins' couplings largely cancel, and no order was obtained that differs only in that these alternate.", "In its magnetic order, a distortion strains the crystal by up to 0.4% and shifts atoms by up to 0.01 Å, which is averaged out in the structure that is given."]}, "run_times": {"this_property": ["r²SCAN+U finite-difference Γ-point phonons with their ground state (28 atoms, 72 k-points, spin-polarised): 42 min on 16 vCPUs (Intel Xeon).", "r²SCAN+U single point with Berry-phase polarisation, 96 runs (28 atoms, spin-polarised): from 51 s (144 k-points) to 4.2 min (196 k-points) on 16 vCPUs, summing to 3.9 h.", "HSE06 single point (28 atoms, 30 k-points, spin-polarised): 13 min on 16 vCPUs (Intel Xeon).", "HSE06 DFPT permittivity and Born charges with their ground state (28 atoms, 30 k-points, further k-points of its own for the field's response, spin-polarised): 21 min on 32 vCPUs (Intel Xeon).", "PBEsol+U single point, 2 runs (28 atoms, 30 k-points, spin-polarised): 40 to 43 s each on 4 vCPUs (Intel Xeon).", "PBEsol+U single point (28 atoms, 128 k-points, spin-polarised): 42 s on 16 vCPUs (Intel Xeon).", "PBEsol+U search for the lowest filling of the orbitals (28 atoms, 8 k-points, spin-polarised, light settings): 32 s on 4 vCPUs (Intel Xeon).", "PBEsol+U relaxation (28 atoms, 30 k-points, spin-polarised, 5 steps): 38 s on 16 vCPUs (Intel Xeon).", "PBEsol+U single point with band energies, 2 runs (28 atoms, 128 k-points, spin-polarised): 51 s (bands at 26 k-points) and 72 s (bands at 77 k-points) on 16 vCPUs (Intel Xeon).", "PBEsol+U DFPT Γ-point phonons, permittivity and Born charges with their ground state (28 atoms, 72 k-points, further k-points of its own for the field's response, spin-polarised): 10 min on 16 vCPUs (Intel Xeon).", "PBEsol+U single point with Berry-phase polarisation, 9 runs (28 atoms, 144 k-points, spin-polarised): 41 s to 2.5 min each on 16 vCPUs (Intel Xeon), summing to 11 min.", "Together these used 95 vCPU-hours."]}}